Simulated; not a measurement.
{"defect": "interstitial O", "place": "0.8 Å into the 4H-SiC from interface 1, 4H-SiC(11-20) under SiO₂", "stack": "SiO₂ on 4H-SiC(11-20)", "series": ["interstitial O in a stack of SiO₂ on 4H-SiC(11-20), by its depth at interface 1, 4H-SiC(11-20) under SiO₂"], "model": "The clean cell has 247 atoms and is 10.7 × 10.1 Å in the plane. It repeats 15 Å of 4H-SiC and 11 Å of amorphous SiO₂, with no vacuum. In the plane the 4H-SiC has r²SCAN's lattice constant (a = 3.078 Å). The film is one small, fully bonded network of about 2.2 g/cm³, which stands in for the glass. Interface 1 has seven Si–O, four C–Si and three C–O bonds to the film. Interface 2 has seven Si–O, five C–Si and two C–O bonds to the film. The cell is one of 48 networks that were annealed by switching bonds under a model of springs, with four H atoms on chosen sorts of site. The learned potential PET-MAD relaxed the lowest, and r²SCAN chose among eight for a low energy, a clean gap, a small field in the channel and a usual density. The cell was aged until 47 anneals and pushes with PET-MAD proposed nothing that r²SCAN put 0.01 eV lower. r²SCAN then relaxed its atoms and its period. A real interface has many local structures, and this is only one.", "method": "Plane-wave PAW DFT in our DFT code, with waves that fade out about a cutoff of 510 eV and end at 561, the one k-point (¼, ¼, ¼) and 0.01 eV of Gaussian smearing. The meta-GGA r²SCAN and the screened hybrid HSE06 each relaxed all the atoms, at a fixed lattice. The learned potential PET-MAD, which knows no charge, relaxed 122 starts near this site and proposed 26 forms. Rough neutral single points, and then the relaxed states' orbitals, suggested which charges could be stable with the Fermi level between about -1.6 and 4.7 eV on HSE06's scale below. No charge past ±4 was tried, nor past ±2 in a cell that differs from the clean one only by an O atom or an added H. r²SCAN relaxed the likeliest forms, and some that were built by rule, with the charge +2, +1, 0, −1 or −2. In each charge that it held, it also relaxed any new form among the lowest two that another learned potential found from those forms and 32 or more distortions. That search had two rounds, whose starts and forms are counted together, repeats included. The second had more and other distortions, and handed up to twice as many forms to r²SCAN. HSE06 relaxed the lowest of them and further starts, with the charge +2, +1, 0, −1 or −2. Each charge's lowest state was then solved again, in every functional, with a free spin and a search for lower electronic states. A charge counts only if it stays at the defect. Its periodic images are removed by this study's own solution of Komsa and Pasquarello's model, with a Gaussian charge and a fitted dipole between layers of calculated permittivity, lined up at the far atoms. As a check, HSE06 relaxed each state again in a cell of twice the area, without that search. A layer's band edges are calculated apart, in the same functional on a k-mesh, and lined up by the potential at its inner atoms. They are the bulk material's, and lack a thin layer's confinement, though a monolayer's are those of the lone sheet. A crystal's have r²SCAN's shift from spin–orbit coupling, which nothing else has, and a glass's lie in the tails of its bands. No energy has vibrations or temperature.", "known_errors": "Against 10 measured levels of dangling bonds at Si and SiC under SiO₂, HSE06 was 0.58 eV off on average (28% of the gap). That failed our check, as it did no better between like cases than predicting no change. On Si its +1/0 levels were on average 0.31 eV too low (28%), and its 0/−1 levels 0.13 eV too high (12%). On SiC those of a C adatom over a second-layer C, which may not be the measured centre, were 2.01 eV too high (62%). On the hollow site, which was tried afterwards, its +1/0 level was 0.43 eV too low (13%), and its 0/−1 level 0.92 eV too high (28%). Against 46 measured levels of main-group defects in bulk crystals, placed in the middle of such stacks' channels, HSE06 gave a value for 43, and was 0.13 eV off on average (7% of the gap). That missed our marks, but beat predicting no change between like cases. Against 24 measured levels of transition metals placed likewise, HSE06 was 0.18 eV off on average (13% of the gap). That passed our check. Against 9 measured levels in insulators, which are less surely assigned, HSE06 gave a value for 7, and was 0.54 eV off on average (8% of the insulator's calculated gap), mostly too low. That missed our marks, but beat predicting no change between like cases. Against 36 measured valence offsets at insulators, HSE06 was 0.73 eV off on average (36% of their size), mostly too low. That missed our marks, but beat predicting no change between like cases. HSE06's isotropic hyperfine couplings were a median of 22% from 9 measured ones. That missed our marks, but beat predicting no change between like cases. A 4×4 k-mesh moved r²SCAN's formation energies of seven defects by up to 0.03 eV (about 1%) in a stack on Si that is 12 Å wide, and a Si vacancy's by 0.18 eV (about 5%) in one of 11 Å. The search for forms had one round unless the method says two, and it can miss a lower one, above all in a glass. After one round, a harder search put some charge over 0.1 eV lower in r²SCAN in 18 of 70 random defects, by 0.55 eV on average (19% of those formation energies) and up to 1.3. After two, a third round did so in 8 of 50 others, by 0.47 eV on average (23% of those formation energies) and up to 1.0. A state with fewer than two unpaired electrons had our DFT code's light search for lower electronic states, and its standard one lowered none of 180 such states. In 139 defects, VASP's r²SCAN levels on the same structures differed by 0.02 eV on average (0.8% of the first layer's HSE06 gap).", "notes": ["In HSE06's charge −1 and −2 the defect's rebonding has left C158 short of a bond, about 5 Å away and 1.0 Å into the 4H-SiC from interface 1, 4H-SiC(11-20) under SiO₂. In charge −1 an unpaired electron is centred there. A carrier on such an atom counts as staying at the defect, but the place given and the model of the images don't follow it there. ", "In HSE06's charge +2, +1 and 0 the added atom has displaced one of the stack's own, which leaves O215 as the interstitial. ", "A cell of twice the area moves HSE06's energy of charge −2 by +0.22 eV, so the values aren't converged to better than that.", "The defect may have further levels in its own layer's wider gap, since a charge whose orbital lies in the bands of 4H-SiC can't be kept on it here.", "In charge −1 it lies 3.0 Å into the amorphous SiO₂ from interface 1, 4H-SiC(11-20) under SiO₂.", "In charge −2 it lies 2.9 Å into the amorphous SiO₂ from interface 1, 4H-SiC(11-20) under SiO₂."], "conventions": "Edges, levels and orbitals count from each functional's own valence edge of 4H-SiC, where that layer comes nearest to the defect. A formation energy has the Fermi level there, and exchanges atoms with O₂ molecules. Atoms keep their numbers in the clean stack. The near atoms' places count from the defect's centre, with z across the layers. Each is at its periodic image nearest that, so a bond may cross the cell's edge. An IAO charge is an atom's charge in our DFT code's intrinsic atomic orbitals. A distortion includes any shift of whole layers against each other, which so small a cell can exaggerate.", "band_edges_eV": {"HSE06": {"4H-SiC": {"valence": 0.0, "conduction": 3.13}, "amorphous SiO₂": {"valence": -2.4, "conduction": 5.08}}, "HISS": {"4H-SiC": {"valence": 0.0, "conduction": 3.67}, "amorphous SiO₂": {"valence": -2.72, "conduction": 5.82}}, "TASK": {"4H-SiC": {"valence": 0.0, "conduction": 2.96}, "amorphous SiO₂": {"valence": -2.22, "conduction": 6.28}}, "r²SCAN": {"4H-SiC": {"valence": 0.0, "conduction": 2.6}, "amorphous SiO₂": {"valence": -1.99, "conduction": 4.37}}, "G₀W₀ from HSE06, in the bulk crystal, on HSE06's scale, with no like correction to the defect's levels": {"known_error": "G₀W₀'s edges aren't shown to be better than the hybrids'. It has no vertex terms or vibrations, its gap of Si is 1.41 eV, or 26% over the 1.12 measured at room temperature, and a start from r²SCAN made seven crystals' gaps 6 to 15% narrower.", "4H-SiC": {"valence": -0.68, "conduction": 3.01}}}, "lowest held charges as the Fermi level rises through the gap of 4H-SiC": {"HSE06": ["+2", "0", "−2"], "HISS": ["+2", "0", "−2"], "TASK": ["+2", "0", "−2"], "r²SCAN": ["+2", "0", "−2"]}, "charge_transition_levels": [{"charges": "+2/+1", "eV": {"HSE06": 1.22, "HISS": 1.38, "TASK": 0.98, "r²SCAN": 0.77}, "against 4H-SiC": {"in the gap": ["HSE06", "HISS", "TASK", "r²SCAN"]}, "in_HSE06": {"both_charges_can_be_the_lowest": false, "mass_weighted_distortion_angstrom_root_u": 1.4, "from the edges of 4H-SiC, eV": {"over_valence": 1.22, "under_conduction": 1.91}, "from the edges of amorphous SiO₂, eV": {"over_valence": 3.62, "under_conduction": 3.85}, "at the fixed atoms of charge +2": {"vertical_level_eV": 2.13, "relaxation_energy_eV": 0.91}, "at the fixed atoms of charge +1": {"vertical_level_eV": 0.28, "relaxation_energy_eV": 0.95}, "eV in a cell of twice the area": 1.41}}, {"charges": "+2/0", "eV": {"HSE06": 1.02, "HISS": 1.29, "TASK": 0.69, "r²SCAN": 0.61}, "against 4H-SiC": {"in the gap": ["HSE06", "HISS", "TASK", "r²SCAN"]}, "in_HSE06": {"both_charges_can_be_the_lowest": true, "mass_weighted_distortion_angstrom_root_u": 8.4, "note": "The two charges differ in their bonds, so the distortion and any relaxation energy include that rebonding, which may have a barrier.", "from the edges of 4H-SiC, eV": {"over_valence": 1.02, "under_conduction": 2.11}, "from the edges of amorphous SiO₂, eV": {"over_valence": 3.42, "under_conduction": 4.05}, "eV in a cell of twice the area": 1.09}}, {"charges": "+1/0", "eV": {"HSE06": 0.82, "HISS": 1.19, "TASK": 0.39, "r²SCAN": 0.45}, "against 4H-SiC": {"in the gap": ["HSE06", "HISS", "TASK", "r²SCAN"]}, "in_HSE06": {"both_charges_can_be_the_lowest": false, "mass_weighted_distortion_angstrom_root_u": 8.0, "note": "The two charges differ in their bonds, so the distortion and any relaxation energy include that rebonding, which may have a barrier.", "from the edges of 4H-SiC, eV": {"over_valence": 0.82, "under_conduction": 2.31}, "from the edges of amorphous SiO₂, eV": {"over_valence": 3.22, "under_conduction": 4.25}, "eV in a cell of twice the area": 0.77}}, {"charges": "0/−1", "eV": {"HSE06": 2.87, "HISS": 3.12, "TASK": 2.2, "r²SCAN": 2.19}, "against 4H-SiC": {"in the gap": ["HSE06", "HISS", "TASK", "r²SCAN"]}, "in_HSE06": {"both_charges_can_be_the_lowest": false, "mass_weighted_distortion_angstrom_root_u": 23.0, "note": "The two charges differ in their bonds, so the distortion and any relaxation energy include that rebonding, which may have a barrier.", "from the edges of 4H-SiC, eV": {"over_valence": 2.87, "under_conduction": 0.26}, "from the edges of amorphous SiO₂, eV": {"over_valence": 5.27, "under_conduction": 2.2}, "eV in a cell of twice the area": 2.94}}, {"charges": "0/−2", "eV": {"HSE06": 2.46, "HISS": 2.83, "TASK": 1.91, "r²SCAN": 1.93}, "against 4H-SiC": {"in the gap": ["HSE06", "HISS", "TASK", "r²SCAN"]}, "in_HSE06": {"both_charges_can_be_the_lowest": true, "mass_weighted_distortion_angstrom_root_u": 23.0, "note": "The two charges differ in their bonds, so the distortion and any relaxation energy include that rebonding, which may have a barrier.", "from the edges of 4H-SiC, eV": {"over_valence": 2.46, "under_conduction": 0.67}, "from the edges of amorphous SiO₂, eV": {"over_valence": 4.86, "under_conduction": 2.61}, "eV in a cell of twice the area": 2.57}}, {"charges": "−1/−2", "eV": {"HSE06": 2.06, "HISS": 2.55, "TASK": 1.63, "r²SCAN": 1.67}, "against 4H-SiC": {"in the gap": ["HSE06", "HISS", "TASK", "r²SCAN"]}, "in_HSE06": {"both_charges_can_be_the_lowest": false, "mass_weighted_distortion_angstrom_root_u": 1.7, "from the edges of 4H-SiC, eV": {"over_valence": 2.06, "under_conduction": 1.08}, "from the edges of amorphous SiO₂, eV": {"over_valence": 4.45, "under_conduction": 3.02}, "at the fixed atoms of charge −1": {"vertical_level_eV": 2.62}, "eV in a cell of twice the area": 2.2}}], "U = E(q+1) + E(q−1) − 2E(q), in eV, by q": {"+1": {"HSE06": -0.4, "HISS": -0.19, "TASK": -0.59, "r²SCAN": -0.33}, "0": {"HSE06": 2.05, "HISS": 1.93, "TASK": 1.81, "r²SCAN": 1.75}, "−1": {"HSE06": -0.82, "HISS": -0.58, "TASK": -0.57, "r²SCAN": -0.52}}, "charge_states": [{"charge": "+2", "formation_energy_eV": {"HSE06": -3.56, "HISS": -4.3, "r²SCAN": -2.86}, "in_HSE06": {"net_spin_moment_mu_B": 0, "atoms": [{"atom": "O248", "bonds_angstrom": {"Si181": 1.622, "Si151": 1.665}, "bond_angles_degrees": [128.3], "iao_charge": -0.88}, {"atom": "Si137", "bonds_angstrom": {"O215": 1.703, "C144": 1.815, "C124": 1.817, "C138": 1.836}, "bond_angles_degrees": [93.6, 106.7, 109.3, 114.2, 114.9, 115.6], "iao_charge": 1.26, "iao_charge_in_the_clean_stack": 1.03}, {"atom": "C156", "bonds_angstrom": {"O215": 1.26, "O206": 1.271, "Si155": 1.871}, "bond_angles_degrees": [113.8, 119.0, 120.7], "iao_charge": 0.34, "iao_charge_in_the_clean_stack": -0.59}, {"atom": "Si149", "bonds_angstrom": {"H162": 1.457, "O206": 1.762, "C150": 1.854, "C136": 1.876}, "bond_angles_degrees": [95.1, 107.7, 111.9, 112.7, 113.5, 114.5], "iao_charge": 1.07, "iao_charge_in_the_clean_stack": 0.92}, {"atom": "Si151", "bonds_angstrom": {"O248": 1.665, "C158": 1.857, "C152": 1.858, "C138": 1.862}, "bond_angles_degrees": [102.1, 106.6, 109.7, 109.8, 110.8, 117.5], "iao_charge": 1.29, "iao_charge_in_the_clean_stack": 1.29}, {"atom": "O215", "bonds_angstrom": {"C156": 1.26, "Si137": 1.703}, "bond_angles_degrees": [142.7], "iao_charge": -0.49, "iao_charge_in_the_clean_stack": -0.89}, {"atom": "Si181", "bonds_angstrom": {"O218": 1.577, "O248": 1.622, "O213": 1.759, "C150": 1.835}, "bond_angles_degrees": [101.1, 101.5, 110.8, 111.1, 112.7, 117.8], "iao_charge": 1.65, "iao_charge_in_the_clean_stack": 1.65}, {"atom": "O206", "bonds_angstrom": {"C156": 1.271, "Si149": 1.762}, "bond_angles_degrees": [107.3], "iao_charge": -0.45, "iao_charge_in_the_clean_stack": -0.65}], "new_bonds_angstrom": {"Si137–O215": 1.7, "Si149–O206": 1.76, "Si151–O248": 1.66, "C156–O215": 1.26, "Si181–O213": 1.76, "Si181–O248": 1.62}, "broken_bonds_angstrom": {"Si137–C156": 2.81, "Si149–C156": 2.46, "Si151–O215": 3.13, "Si181–O206": 3.27, "Si181–O215": 3.31}, "largest_move_of_a_host_atom_angstrom": {"within 5 Å": 3.05, "beyond": 0.36}, "localised_orbitals": [{"eV": 1.65, "spin": "both", "filling": 0.0, "share_on_the_near_atoms": 0.72, "largest_shares": {"C156": 0.44, "O215": 0.13, "O206": 0.11}}], "included_correction_for_periodic_images_eV": 0.39, "near_atoms_angstrom": {"O248": [-0.09, 0.0, -0.05], "Si151": [0.88, 0.39, -1.35], "Si181": [-1.65, 0.38, 0.19], "O213": [-1.61, 2.12, -0.02], "O218": [-2.1, 0.0, 1.65], "C152": [0.88, 2.25, -1.29], "Si168": [0.03, 2.78, 0.26], "O215": [-0.72, -2.3, -1.52], "C138": [0.01, -0.22, -2.87], "C158": [2.63, -0.23, -1.33], "C150": [-2.73, -0.13, -1.2], "O236": [0.58, 2.41, 1.71], "O197": [1.95, -2.48, 0.12], "Si131": [-1.79, 0.35, -2.84], "O216": [3.11, -0.41, 1.41], "C156": [-1.1, -3.2, -0.72], "O206": [-2.09, -2.86, 0.0], "Si137": [0.08, -2.05, -3.01], "Si149": [-3.18, -1.92, -1.02], "C144": [1.73, -2.79, -2.85], "H162": [-4.31, -2.0, -0.11], "Si155": [-0.85, -5.0, -1.14], "C136": [-3.55, -2.74, -2.67], "C124": [-0.93, -2.76, -4.35]}}, "change of HSE06's formation energy in a cell of twice the area, eV": -0.12}, {"charge": "+1", "formation_energy_eV": {"HSE06": -2.34, "HISS": -2.92, "r²SCAN": -2.09}, "in_HSE06": {"net_spin_moment_mu_B": 1, "atoms": [{"atom": "O248", "bonds_angstrom": {"Si181": 1.619, "Si151": 1.664}, "bond_angles_degrees": [127.5], "iao_charge": -0.88}, {"atom": "C156", "bonds_angstrom": {"O215": 1.331, "O206": 1.348, "Si155": 1.804}, "bond_angles_degrees": [109.2, 115.9, 122.8], "iao_charge": 0.05, "iao_charge_in_the_clean_stack": -0.59}, {"atom": "Si137", "bonds_angstrom": {"O215": 1.64, "C144": 1.834, "C124": 1.84, "C138": 1.846}, "bond_angles_degrees": [92.7, 106.5, 111.4, 113.3, 114.9, 116.6], "iao_charge": 1.27, "iao_charge_in_the_clean_stack": 1.03}, {"atom": "Si149", "bonds_angstrom": {"H162": 1.458, "O206": 1.669, "C150": 1.877, "C136": 1.887}, "bond_angles_degrees": [99.3, 103.0, 108.1, 111.4, 115.0, 117.9], "iao_charge": 1.1, "iao_charge_in_the_clean_stack": 0.92}, {"atom": "Si151", "bonds_angstrom": {"O248": 1.664, "C152": 1.858, "C138": 1.86, "C158": 1.862}, "bond_angles_degrees": [100.8, 109.0, 109.6, 109.8, 110.1, 117.2], "iao_charge": 1.3, "iao_charge_in_the_clean_stack": 1.29}, {"atom": "O215", "bonds_angstrom": {"C156": 1.331, "Si137": 1.64}, "bond_angles_degrees": [136.6], "iao_charge": -0.59, "iao_charge_in_the_clean_stack": -0.89}, {"atom": "Si181", "bonds_angstrom": {"O218": 1.584, "O248": 1.619, "O213": 1.763, "C150": 1.829}, "bond_angles_degrees": [99.8, 101.3, 109.1, 110.8, 115.0, 118.4], "iao_charge": 1.65, "iao_charge_in_the_clean_stack": 1.65}, {"atom": "O206", "bonds_angstrom": {"C156": 1.348, "Si149": 1.669}, "bond_angles_degrees": [110.4], "iao_charge": -0.56, "iao_charge_in_the_clean_stack": -0.65}], "new_bonds_angstrom": {"Si137–O215": 1.64, "Si149–O206": 1.67, "Si151–O248": 1.66, "C156–O215": 1.33, "Si181–O213": 1.76, "Si181–O248": 1.62}, "broken_bonds_angstrom": {"Si137–C156": 2.76, "Si149–C156": 2.48, "Si151–O215": 2.97, "Si181–O206": 3.22, "Si181–O215": 3.2}, "largest_move_of_a_host_atom_angstrom": {"within 5 Å": 2.89, "beyond": 0.27}, "hirshfeld_spins": {"C156": 0.53, "O215": 0.11, "O206": 0.11, "Si155": 0.09}, "hyperfine_couplings_MHz": [{"atom": "C156", "isotope": "C-13", "isotropic": 180.6, "principal_values": [110.6, 111.7, 319.4]}, {"atom": "O206", "isotope": "O-17", "isotropic": -36.6, "principal_values": [-67.2, -22.5, -20.0]}, {"atom": "O215", "isotope": "O-17", "isotropic": -17.5, "principal_values": [-48.6, -2.2, -1.7]}, {"atom": "Si149", "isotope": "Si-29", "isotropic": -39.5, "principal_values": [-48.0, -35.6, -35.0]}], "localised_orbitals": [{"eV": 0.78, "spin": "up", "filling": 1.0, "share_on_the_near_atoms": 0.76, "largest_shares": {"C156": 0.48, "O215": 0.13, "O206": 0.12}}], "included_correction_for_periodic_images_eV": 0.1, "near_atoms_angstrom": {"O248": [-0.07, 0.05, -0.03], "Si151": [0.88, 0.39, -1.35], "Si181": [-1.64, 0.37, 0.17], "O213": [-1.62, 2.12, -0.03], "O218": [-2.1, 0.02, 1.65], "O215": [-0.59, -2.19, -1.44], "C152": [0.88, 2.25, -1.3], "Si168": [0.01, 2.79, 0.23], "C138": [0.01, -0.2, -2.89], "C158": [2.63, -0.24, -1.34], "C150": [-2.71, -0.14, -1.22], "O236": [0.56, 2.42, 1.69], "O197": [1.97, -2.48, 0.13], "Si131": [-1.78, 0.35, -2.84], "C156": [-0.99, -3.18, -0.65], "O216": [3.14, -0.41, 1.41], "O206": [-2.11, -2.81, 0.0], "Si137": [0.06, -2.05, -2.94], "Si149": [-3.12, -1.97, -1.03], "C144": [1.73, -2.79, -2.86], "H162": [-4.33, -1.95, -0.21], "Si155": [-0.89, -4.92, -1.13], "C124": [-0.92, -2.76, -4.33], "C136": [-3.55, -2.75, -2.69]}}, "change of HSE06's formation energy in a cell of twice the area, eV": 0.06, "higher_forms_without_the_electronic_search": {"HSE06": [{"eV_higher": 0.11, "net_spin_moment_mu_B": 1, "new_bonds_angstrom": {"Si137–O215": 1.85, "Si151–O248": 1.63, "Si155–O215": 1.75, "C156–O215": 1.46, "Si181–O248": 1.62}, "broken_bonds_angstrom": {"Si137–C156": 2.97, "Si151–O215": 3.82, "Si155–C156": 2.4, "Si181–O215": 3.42}}], "r²SCAN": [{"eV_higher": 0.07, "net_spin_moment_mu_B": 1, "new_bonds_angstrom": {"Si137–O215": 1.84, "Si151–O248": 1.64, "Si155–O215": 1.75, "C156–O215": 1.5, "Si181–O248": 1.62}, "broken_bonds_angstrom": {"Si137–C156": 3.02, "Si151–O215": 3.8, "Si155–C156": 2.4, "Si181–O215": 3.42}}, {"eV_higher": 0.26, "net_spin_moment_mu_B": 1, "new_bonds_angstrom": {"Si137–O215": 1.75, "Si149–O215": 1.79, "Si151–O248": 1.64, "C156–O215": 1.47, "Si181–O248": 1.61}, "broken_bonds_angstrom": {"Si137–C156": 2.81, "Si149–C156": 2.6, "Si151–O215": 3.58, "Si181–O215": 2.8}}, {"eV_higher": 0.47, "net_spin_moment_mu_B": 1, "new_bonds_angstrom": {"Si137–O215": 1.66, "Si151–O248": 1.65, "C156–O215": 1.33, "Si181–O248": 1.61}, "broken_bonds_angstrom": {"Si137–C156": 2.84, "Si151–O215": 3.0, "Si181–O215": 2.78}}]}}, {"charge": "0", "formation_energy_eV": {"HSE06": -1.51, "HISS": -1.73, "r²SCAN": -1.64}, "in_HSE06": {"net_spin_moment_mu_B": 0, "atoms": [{"atom": "O248", "bonds_angstrom": {"Si181": 1.623, "Si151": 1.637}, "bond_angles_degrees": [136.6], "iao_charge": -0.89}, {"atom": "Si137", "bonds_angstrom": {"O215": 1.615, "C144": 1.838, "C138": 1.847, "C124": 1.857}, "bond_angles_degrees": [95.3, 99.7, 111.9, 112.6, 115.2, 120.9], "iao_charge": 1.27, "iao_charge_in_the_clean_stack": 1.03}, {"atom": "C156", "bonds_angstrom": {"O215": 1.396, "O206": 1.414, "Si149": 1.887, "Si155": 1.907}, "bond_angles_degrees": [94.5, 98.2, 106.1, 112.0, 116.2, 129.7], "iao_charge": -0.11, "iao_charge_in_the_clean_stack": -0.59}, {"atom": "Si151", "bonds_angstrom": {"O248": 1.637, "C152": 1.865, "C138": 1.875, "C158": 1.881}, "bond_angles_degrees": [103.1, 107.8, 109.9, 110.4, 110.8, 114.9], "iao_charge": 1.3, "iao_charge_in_the_clean_stack": 1.29}, {"atom": "O215", "bonds_angstrom": {"C156": 1.396, "Si137": 1.615}, "bond_angles_degrees": [138.1], "iao_charge": -0.66, "iao_charge_in_the_clean_stack": -0.89}, {"atom": "Si181", "bonds_angstrom": {"O218": 1.608, "O248": 1.623, "O206": 1.683, "C150": 1.908}, "bond_angles_degrees": [104.1, 106.5, 106.9, 110.6, 112.7, 115.3], "iao_charge": 1.65, "iao_charge_in_the_clean_stack": 1.65}], "new_bonds_angstrom": {"Si137–O215": 1.61, "Si151–O248": 1.64, "C156–O215": 1.4, "Si181–O248": 1.62}, "broken_bonds_angstrom": {"Si137–C156": 2.81, "Si151–O215": 3.03, "Si181–O215": 2.79}, "largest_move_of_a_host_atom_angstrom": {"within 5 Å": 3.0, "beyond": 0.16}, "included_correction_for_periodic_images_eV": 0.0, "near_atoms_angstrom": {"O248": [0.0, 0.0, 0.0], "Si181": [-1.49, -0.57, 0.3], "Si151": [0.87, 0.41, -1.32], "O218": [-2.04, 0.0, 1.7], "O206": [-1.34, -2.22, 0.55], "C152": [0.86, 2.28, -1.27], "O215": [-0.26, -2.4, -1.41], "O213": [-1.65, 2.35, -0.06], "C138": [0.02, -0.2, -2.87], "Si168": [-0.11, 2.87, 0.22], "C150": [-2.67, -0.35, -1.19], "C158": [2.64, -0.24, -1.34], "O236": [0.53, 2.52, 1.67], "O197": [2.06, -2.51, 0.14], "C156": [-1.33, -2.92, -0.68], "Si131": [-1.78, 0.32, -2.79], "O216": [3.19, -0.42, 1.4], "Si137": [0.09, -2.05, -2.94], "Si149": [-2.99, -2.23, -1.26], "C144": [1.78, -2.77, -2.9], "Si155": [-1.02, -4.77, -1.03], "C124": [-0.92, -2.74, -4.34]}}, "change of HSE06's formation energy in a cell of twice the area, eV": 0.0, "higher_forms_without_the_electronic_search": {"r²SCAN": [{"eV_higher": 0.14, "net_spin_moment_mu_B": 0, "new_bonds_angstrom": {"Si137–O215": 1.66, "Si151–O248": 1.64, "Si155–O215": 1.76, "C156–O215": 1.82, "Si181–O248": 1.62}, "broken_bonds_angstrom": {"Si137–C156": 3.32, "Si151–O215": 3.64, "Si181–O215": 3.32}}, {"eV_higher": 0.21, "net_spin_moment_mu_B": 0, "new_bonds_angstrom": {"Si151–O248": 1.73, "Si155–O215": 1.6, "C156–O215": 1.38, "Si168–O248": 1.88, "Si181–O248": 1.69}, "broken_bonds_angstrom": {"Si151–O215": 4.38, "Si155–C156": 2.61, "Si181–O215": 3.69}}, {"eV_higher": 1.51, "net_spin_moment_mu_B": 0, "new_bonds_angstrom": {"C158–O216": 1.5, "Si167–O248": 1.67, "Si185–O191": 1.66, "Si185–O248": 1.62}, "broken_bonds_angstrom": {"C158–Si185": 3.64, "Si167–O191": 2.47, "Si185–O216": 2.62}}, {"eV_higher": 1.94, "net_spin_moment_mu_B": 0, "new_bonds_angstrom": {"C138–O215": 1.43, "Si151–O248": 1.64, "Si181–O248": 1.68}, "broken_bonds_angstrom": {"C138–Si151": 2.81, "Si181–O215": 2.32}}, {"eV_higher": 2.33, "net_spin_moment_mu_B": 0, "new_bonds_angstrom": {"Si137–O215": 1.62, "Si149–O206": 1.65, "Si151–O248": 1.67, "C156–O215": 1.35, "Si181–O213": 1.76, "Si181–O248": 1.62}, "broken_bonds_angstrom": {"Si137–C156": 2.67, "Si149–C156": 2.44, "Si151–O215": 2.84, "Si181–O206": 3.19, "Si181–O215": 3.13}}, {"eV_higher": 3.22, "net_spin_moment_mu_B": 0, "new_bonds_angstrom": {"Si185–O248": 1.65, "O230–O248": 1.45}, "broken_bonds_angstrom": {"Si185–O230": 2.42}}, {"eV_higher": 3.4, "net_spin_moment_mu_B": 0, "new_bonds_angstrom": {"C138–C158": 1.74, "Si151–O248": 1.61, "Si185–O248": 1.61}, "broken_bonds_angstrom": {"C138–Si151": 2.66, "C158–Si185": 3.44}}, {"eV_higher": 3.5, "net_spin_moment_mu_B": 0, "new_bonds_angstrom": {"Si189–O248": 1.65, "O197–O248": 1.45}, "broken_bonds_angstrom": {"Si189–O197": 2.6}}, {"eV_higher": 3.91, "net_spin_moment_mu_B": 0, "new_bonds_angstrom": {"Si151–O248": 1.66, "O215–O248": 1.45}, "broken_bonds_angstrom": {"Si151–O215": 2.46}}]}}, {"charge": "−1", "formation_energy_eV": {"HSE06": 1.36, "HISS": 1.39, "r²SCAN": 0.55}, "in_HSE06": {"net_spin_moment_mu_B": 1, "atoms": [{"atom": "O248", "bonds_angstrom": {"Si185": 1.575, "Si167": 1.717}, "bond_angles_degrees": [138.8], "iao_charge": -0.92}, {"atom": "C158", "bonds_angstrom": {"Si139": 1.832, "Si151": 1.832, "Si157": 1.84}, "bond_angles_degrees": [114.2, 117.0, 117.1], "iao_charge": -0.87, "iao_charge_in_the_clean_stack": -1.15}, {"atom": "Si185", "bonds_angstrom": {"O248": 1.575, "O216": 1.63, "O242": 1.638, "O230": 1.648}, "bond_angles_degrees": [102.3, 107.7, 110.5, 110.5, 112.6, 112.7], "iao_charge": 1.79, "iao_charge_in_the_clean_stack": 1.66}], "new_bonds_angstrom": {"Si167–O248": 1.72, "Si185–O248": 1.58}, "broken_bonds_angstrom": {"C158–Si185": 3.26}, "largest_move_of_a_host_atom_angstrom": {"within 5 Å": 1.14, "beyond": 0.34}, "hirshfeld_spins": {"C158": 0.58}, "hyperfine_couplings_MHz": [{"atom": "C158", "isotope": "C-13", "isotropic": 96.3, "principal_values": [29.6, 29.8, 229.4]}, {"atom": "Si151", "isotope": "Si-29", "isotropic": 36.0, "principal_values": [33.3, 36.4, 38.3]}, {"atom": "Si139", "isotope": "Si-29", "isotropic": 34.5, "principal_values": [33.4, 33.8, 36.2]}, {"atom": "C126", "isotope": "C-13", "isotropic": 26.7, "principal_values": [21.8, 22.1, 36.2]}], "localised_orbitals": [{"eV": 2.77, "spin": "down", "filling": 0.0, "share_on_the_near_atoms": 0.73, "largest_shares": {"C158": 0.53}}], "included_correction_for_periodic_images_eV": 0.16, "near_atoms_angstrom": {"O215": [0.0, 0.23, 0.08], "Si181": [-1.42, -0.54, 0.21], "Si151": [0.85, 0.51, -1.28], "O206": [-0.9, -2.11, 0.04], "O218": [-2.09, -0.3, 1.65], "C138": [-0.03, -0.23, -2.79], "C152": [0.89, 2.36, -1.28], "C158": [2.49, -0.28, -1.52], "C150": [-2.66, -0.29, -1.21], "O213": [-1.63, 2.5, -0.1], "Si168": [-0.1, 3.04, 0.17], "O236": [0.51, 2.68, 1.62], "C156": [-1.03, -2.75, -1.25], "O197": [2.09, -2.45, 0.14], "Si131": [-1.8, 0.36, -2.79], "O216": [3.15, -0.26, 1.19], "Si157": [2.57, -2.11, -1.4], "O230": [3.42, 2.16, 0.02], "Si185": [4.14, 1.02, 0.98], "Si139": [3.58, 0.44, -2.81], "O242": [-5.25, 0.35, 0.2], "O248": [4.51, 1.58, 2.4], "Si167": [-5.02, 2.66, 3.11]}}, "change of HSE06's formation energy in a cell of twice the area, eV": 0.07, "higher_forms_without_the_electronic_search": {"r²SCAN": [{"eV_higher": 1.8, "net_spin_moment_mu_B": 1, "new_bonds_angstrom": {"Si185–O248": 1.69}}, {"eV_higher": 1.98, "net_spin_moment_mu_B": 1, "new_bonds_angstrom": {"Si151–O248": 1.62, "Si185–O248": 1.72}, "broken_bonds_angstrom": {"C138–Si151": 3.05}}]}}, {"charge": "−2", "formation_energy_eV": {"HSE06": 3.42, "HISS": 3.94, "r²SCAN": 2.22}, "in_HSE06": {"net_spin_moment_mu_B": 0, "atoms": [{"atom": "O248", "bonds_angstrom": {"Si185": 1.587, "Si167": 1.69}, "bond_angles_degrees": [143.2], "iao_charge": -0.93}, {"atom": "C158", "bonds_angstrom": {"Si139": 1.773, "Si151": 1.781, "Si157": 1.784}, "bond_angles_degrees": [111.6, 113.5, 114.8], "iao_charge": -1.25, "iao_charge_in_the_clean_stack": -1.15}, {"atom": "Si185", "bonds_angstrom": {"O248": 1.587, "O216": 1.629, "O242": 1.64, "O230": 1.652}, "bond_angles_degrees": [104.0, 104.0, 108.5, 110.4, 111.7, 117.9], "iao_charge": 1.8, "iao_charge_in_the_clean_stack": 1.66}], "new_bonds_angstrom": {"Si167–O248": 1.69, "Si185–O248": 1.59}, "broken_bonds_angstrom": {"C158–Si185": 3.12}, "largest_move_of_a_host_atom_angstrom": {"within 5 Å": 1.13, "beyond": 0.33}, "included_correction_for_periodic_images_eV": 0.4, "near_atoms_angstrom": {"O215": [0.01, 0.23, 0.06], "Si181": [-1.41, -0.53, 0.19], "Si151": [0.93, 0.47, -1.29], "O206": [-0.91, -2.11, 0.04], "O218": [-2.07, -0.3, 1.64], "C138": [-0.04, -0.23, -2.79], "C152": [0.9, 2.35, -1.29], "C158": [2.56, -0.23, -1.43], "C150": [-2.67, -0.29, -1.21], "O213": [-1.64, 2.5, -0.1], "Si168": [-0.1, 3.02, 0.15], "O236": [0.5, 2.68, 1.62], "C156": [-1.03, -2.76, -1.26], "O197": [2.09, -2.43, 0.13], "Si131": [-1.8, 0.35, -2.79], "O216": [3.2, -0.27, 1.38], "Si157": [2.57, -2.01, -1.4], "O230": [3.42, 2.21, 0.08], "Si185": [4.12, 1.01, 0.98], "Si139": [3.53, 0.41, -2.76], "O242": [-5.25, 0.35, 0.21], "O248": [4.56, 1.62, 2.37], "Si167": [-5.01, 2.68, 3.1]}}, "change of HSE06's formation energy in a cell of twice the area, eV": 0.22, "higher_forms_without_the_electronic_search": {"r²SCAN": [{"eV_higher": 1.81, "net_spin_moment_mu_B": 0, "new_bonds_angstrom": {"Si151–O248": 1.65, "Si185–O248": 1.69}, "broken_bonds_angstrom": {"C138–Si151": 2.76}}]}}], "to_add_to_HSE06's_formation_energies_eV": {"with O from amorphous SiO₂ that is in equilibrium with the element Si": 4.29}, "agreement_of_the_functionals": {"formation_energies_of_one_sign": "5 of 5"}, "run_times": ["r²SCAN relaxation in our DFT code, 27 runs (247 to 248 atoms): 31 to 885 s each on 16 vCPUs (AMD EPYC, AMD EPYC 9755, Intel Xeon, Intel Xeon Platinum 8488C).", "search of the defect's forms with the learned potential PET-MAD, 2 runs (248 atoms): 609 to 712 s each on 16 vCPUs (Intel Xeon).", "r²SCAN single point with a search for lower states in our DFT code, 8 runs (247 to 248 atoms): 78 to 200 s each on 16 vCPUs (AMD EPYC, Intel Xeon, Intel Xeon 6975P-C).", "r²SCAN rough single points on the proposed forms in our DFT code, 7 runs (248 atoms): 62 to 248 s each on 16 vCPUs (AMD EPYC, Intel Xeon, Intel Xeon Platinum 8488C).", "relaxations with a learned potential, and not DFT, 6 runs (248 atoms): 7 to 15 s each on one shared H100.", "r²SCAN relaxation in our DFT code, 4 runs (247 to 248 atoms): 13 to 16 s each on one H100.", "r²SCAN single point with a search for lower states in our DFT code (248 atoms): 12 s on one H100.", "HSE06 relaxation in our DFT code (247 atoms): 183 s on 16 vCPUs (AMD EPYC).", "HSE06 single point with a search for lower states in our DFT code (247 atoms): 29 s on one H200.", "HSE06 relaxation in our DFT code, 12 runs (248 to 495 atoms): 13 to 55 s each on one H100.", "HSE06 single point with a search for lower states in our DFT code, 9 runs (248 atoms): 26 to 44 s each on one H100.", "HISS single point with a search for lower states in our DFT code, 5 runs (248 atoms): 41 to 44 s each on one H100.", "HISS single point with a search for lower states in our DFT code (247 atoms): 47 s on one H200.", "TASK single point with a search for lower states in our DFT code, 5 runs (248 atoms): 10 to 16 s each on one H100.", "TASK single point with a search for lower states in our DFT code (247 atoms): 69 s on 16 vCPUs (AMD EPYC).", "HSE06 relaxation in our DFT code (494 atoms): 749 s on 32 vCPUs (AMD EPYC)."]}